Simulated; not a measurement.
{"formula": "HfZr2C2", "space_group": "Immm", "property": "electric field gradients and quadrupole couplings", "method": {"name": "r²SCAN", "program": "dft", "known_error": "In our tests on 74 crystals, 83 quadrupole couplings of various elements lay typically 10% from the measured ones, and within 25% four times in five, though small ones can be far off."}, "notes": ["The gradients are for atoms at rest. Vzz is the tensor's principal value of largest size. A coupling is the size of eQVzz/h, for the isotope's tabulated quadrupole moment Q (Stone, IAEA, INDC(NDS)-0833, 2021).", "Spin–orbit coupling is left out, which can move the gradients at and beside Hf. In our tests it moved some heavy elements' by next to nothing, and Bi's in Bi₂Se₃ by over half."], "caution": "Some of these results are doubtful; see the notes after them.", "values": {"sites": {"Hf": {"Vzz_1e21_V_per_m2": 44.3, "asymmetry": 0.05, "Vzz_axis": "along b", "isotope": "177Hf", "quadrupole_coupling_size_MHz": 3612, "highest_NQR_line_MHz": 774}, "Zr": {"Vzz_1e21_V_per_m2": -6.95, "asymmetry": 0.23, "isotope": "91Zr", "quadrupole_coupling_size_MHz": 29.6, "highest_NQR_line_MHz": 8.79}, "C": {"Vzz_1e21_V_per_m2": -0.47, "asymmetry": 0.66}}}, "structure": {"cell": {"a": 3.319, "b": 4.698, "c": 9.901}, "sites": [["Hf", "2a", 0, 0, 0], ["Zr", "4i", 0, 0, 0.3216], ["C", "4j", 0.5, 0, 0.1648]], "relaxed_in": "r²SCAN", "starting_structure": "a calculated one from the Alexandria database"}, "ground_state": {"method": "r²SCAN", "program": "dft", "energy_above_hull_meV_per_atom": 70, "magnetic_order": "none"}, "notes_on_the_results": {"notes": ["At Zr and C, a coarser mesh of k-points may change the gradient by up to a quarter, or by 0.04 × 10²¹ V/m² where it is small."]}, "run_times": {"this_property": ["r²SCAN single point with electric field gradients (5 atoms, 5,184 k-points): 8 s on 16 vCPUs (AMD EPYC).", "r²SCAN single point with electric field gradients (5 atoms, 2,560 k-points): 22 s on 4 vCPUs (AMD EPYC).", "Together these used 3.6 vCPU-minutes."]}}